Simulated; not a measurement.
{"formula": "FeI2F2", "space_group": "Cmmm", "property": "Mössbauer parameters", "of": {"nucleus": "57Fe"}, "method": {"name": "r²SCAN+rVV10", "program": "dft", "known_error": ""}, "notes": ["The parameters are for atoms at rest. Velocities are for the γ ray of 14.41 keV. They are calculated without the U, on the structure and in the magnetic order that r²SCAN+U+rVV10 gave. The splitting has the sign of eQVzz, for the excited level's tabulated quadrupole moment Q of +160 mb (Stone, IAEA, INDC(NDS)-0833, 2021).", "The isomer shift is against α-iron, at room temperature, from the density at the nucleus by a straight line that is fitted to the measured shifts of 37 sites. It puts iron(III) oxides about 0.1 mm/s too high, and high-spin iron(II) salts as much too low. A negative field opposes the moment. The field isn't given as a value for a crystal with a gap, or with O, S, F, Cl or Br, since in high-spin iron(III) salts the functional gives only about 55% of the measured one, and in high-spin iron(II) salts the orbital and dipolar parts, which are left out, can cancel most of it.", "Spin–orbit coupling is left out, which can move the gradients at and beside I. In our tests it moved some heavy elements' by next to nothing, and Bi's in Bi₂Se₃ by over half.", "The gradients are those of the magnetic state, whose order, uneven filling of the orbitals or slight distortion can give a site a gradient or an asymmetry that the structure's symmetry forbids.", "The remaining notes are on the crystal's structure and ground state.", "r²SCAN+U+rVV10 can choose the wrong magnetic order, or give one to a crystal that really has none."], "caution": "The crystal's structure or ground state is in some doubt; see the notes after the results.", "structure": {"cell": {"a": 6.517, "b": 8.27, "c": 4.103}, "sites": [["Fe", "2a", 0, 0, 0], ["I", "4j", 0, 0.2464, 0.5], ["F", "4g", 0.2765, 0, 0]], "relaxed_in": "r²SCAN+U+rVV10 (U = 2.5 eV on Fe)", "starting_structure": "a calculated one from the Open Quantum Materials Database"}, "values": {"sites": {"Fe": {"isomer_shift_mm_per_s": 0.36, "quadrupole_splitting_mm_per_s": -2.68, "Vzz_1e21_V_per_m2": -16.1, "asymmetry": 0.02, "Vzz_axis": "along a (towards a neighbouring F)", "contact_hyperfine_field_T": null, "spin_moment_in_atomic_sphere_μB": 3.54}}}, "ground_state": {"method": "r²SCAN+U+rVV10", "program": "dft", "energy_above_hull_meV_per_atom": 315, "magnetic_order": "antiferromagnetic", "kind_of_order_is_decided_in_this_method": false}, "notes_on_the_results": {"notes": ["At Fe the calculation gives a contact hyperfine field of +1.5 T.", "By Löwdin's projections, Fe's d orbitals hold 5.97 electrons, and dxy + dx²−y² − (dxz + dyz)/2 − dz² is +0.05, with z along the axis of Vzz. These counts move charge from anions to cations, so they compare only between sites with like neighbours, and to about 0.03 electron. A positive imbalance makes Vzz more positive, but uneven p orbitals, which aren't counted, often outweigh it.", "The remaining notes are on the crystal's structure and ground state.", "The crystal's relaxation began in space group Immm with 10 atoms in the primitive cell, and ended within 0.03 Å of the higher symmetry of space group Cmmm.", "The magnetic order is undecided, since the states that were compared may fill their orbitals differently.", "An earlier run with moments ended about 12 meV per atom below the ground state that is given, in a state of the electrons that the final runs didn't find again. So the crystal's energy is probably too high by about that, and the differences between its magnetic orders are in doubt.", "The electrons with a U may settle in several states, and this is the lowest that a search found in this cell.", "The crystal comes out as a metal with its U, which suits insulators: a U favours moments, and an order of charges or orbitals that would open a gap can be missed."]}, "run_times": {"this_property": ["r²SCAN+rVV10 single point, with its SCF unconverged (20 atoms, 24 k-points, spin-polarised): 7.7 min on 4 vCPUs (Intel Xeon).", "r²SCAN+rVV10 single point, 3 runs (20 atoms, spin-polarised): from 96 s (24 k-points) to 3.9 min (200 k-points) on 16 vCPUs (Intel Xeon), summing to 8.9 min.", "r²SCAN+rVV10 single point with electric field gradients, 2 runs (20 atoms, spin-polarised): 3.1 min (200 k-points) and 4.0 min (400 k-points) on 16 vCPUs (Intel Xeon).", "Together these used 4.8 vCPU-hours."]}}